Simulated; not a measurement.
{"formula": "Ca2AlRhO5", "space_group": "Cmc2_1", "property": "band gap", "method": {"name": "HSE06, without phonons or spin–orbit coupling, but for the values that name the coupling", "program": "dft"}, "notes": ["If this gap lies between the filled and the empty d levels of Rh, excitations within that shell can absorb light far below it.", "HSE06's band edges were sought on its k-mesh, at points where the ground state's bands lie at or near their edges, and where its own levels pointed to a narrower gap. So a place that symmetry doesn't fix is usually taken from those bands, and is only rough.", "Coordinates of k are in the reciprocal axes of the conventional cell."], "structure": {"cell": {"a": 3.201, "b": 12.64, "c": 10.121}, "sites": [["Ca", "4a", 0, 0.0968, 0], ["Ca", "4a", 0, 0.1476, 0.3717], ["Al", "4a", 0, 0.47, 0.2252], ["Rh", "4a", 0, 0.2164, 0.6502], ["O", "4a", 0, 0.0559, 0.6457], ["O", "4a", 0, 0.2743, 0.0187], ["O", "4a", 0, 0.3163, 0.2735], ["O", "4a", 0, 0.3845, 0.6722], ["O", "4a", 0, 0.4938, 0.8929]], "relaxed_in": "r²SCAN", "starting_structure": "a calculated one from the Alexandria database"}, "values": {"band_gap_eV": 3.45, "gap_type": "indirect", "valence_top_at": "Γ", "conduction_bottom_at": "near k = (0.33, 1, 0)", "least_direct_gap_eV": 3.52, "least_direct_gap_at": "Γ", "band_gap_with_spin_orbit_eV": 3.44}, "ground_state": {"method": "r²SCAN", "program": "dft", "energy_above_hull_meV_per_atom": 33, "band_gap_eV": 1.9, "magnetic_order": "none"}, "notes_on_the_results": {"notes": ["The gap with spin–orbit coupling is HSE06's, less the 0.01 eV that the coupling takes from the gap in r²SCAN on this structure."], "on_the_method": {"known_error": "In our tests on 13 compounds of Ru, Rh or Os without moments, to which it gave under 2.3 eV, HSE06's gap was always wider than the measured one, by 0.35 eV on average."}}, "run_times": {"this_property": ["HSE06 single point with band energies (18 atoms, 81 k-points, bands at 7 k-points): 55 s on 16 vCPUs (AMD EPYC).", "r²SCAN+SOC single point with band energies (18 atoms, 81 k-points, with a search for the band edges over many further k-points): 53 s on 16 vCPUs (AMD EPYC).", "Together these used 29 vCPU-minutes.", "Of these, the runs added for a study of the band edges with spin–orbit coupling (methods run: r²SCAN+SOC) used 14 vCPU-minutes.", "A calculation may also rest on runs that weren't added for it."]}}